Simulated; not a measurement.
{"formula": "Cu2O(SO4)", "space_group": "C2/m", "property": "orbital make-up of the electronic states", "method": {"name": "r²SCAN, with Löwdin's projections of the states", "program": "our DFT code", "known_error": "In our tests on 61 crystals, our DFT code and VASP agreed within 0.05 eV on a centre and 1 point on a share nine times in ten, but another choice of orbitals often changes a share by 10 to 60% of itself, and typically moves a centre by 0.1 eV, or by 0.3 for an early metal's d and 0.7 for a metal's p."}, "notes": ["Our DFT code projects the states on free atoms' orbitals, made orthogonal by Löwdin's method, and our own script averages over energy, so counts and shares are approximate.", "A shell's centre is the mean energy of the middle 80% of its filled states, over all its element's atoms, and its marks are the means around their 10% and 90% points. Its count includes its share of the bonds, so a formally empty shell has one too.", "What a shell has below the lowest energy that is counted, as in the 2s bands of N, O and F, is left out, so its count can be short.", "Energies are from the valence-band top, and states are counted down to −12 eV. A shell may have gaps between its marks, so its centre is a mean and needn't be a level. Weight in a distant band can pull a mark far out, and the centre too.", "The shares of the highest filled and the lowest empty state are means over any states that are degenerate with them. Those within 0.3 eV can differ, since a flatter band nearby can outweigh that state.", "The rest of the states lies in shells that aren't named, such as most elements' outer s, or in no orbital, as between the atoms. Most metals' empty p shells aren't projected on, so their neighbours' counts and shares take in part of that weight.", "The remaining notes are on the crystal's structure and ground state.", "r²SCAN can choose the wrong magnetic order, or give one to a crystal that really has none."], "caution": "The crystal's structure or ground state is in some doubt; see the notes after the results.", "structure": {"cell": {"a": 9.352, "b": 6.304, "c": 7.67, "beta": 122.57}, "sites": [["Cu", "4e", 0.25, 0.25, 0], ["Cu", "4i", 0.0723, 0, 0.2183], ["S", "4i", 0.4013, 0, 0.6842], ["O", "4i", 0.1505, 0, 0.0214], ["O", "4i", 0.2976, 0, 0.457], ["O", "4i", 0.3009, 0, 0.7778], ["O", "8j", 0.0137, 0.3076, 0.7495]], "relaxed_in": "r²SCAN", "starting_structure": "a measured one from the Crystallography Open Database"}, "values": {"filled_shells": {"Cu 3d": {"electrons_per_atom": 9.2, "centre_eV": -2.08, "lower_mark_eV": -4.8, "upper_mark_eV": -0.7}, "S 3p": {"electrons_per_atom": 1.2, "centre_eV": -7.55, "lower_mark_eV": -8.4, "upper_mark_eV": -4.0}, "O 2p": {"electrons_per_atom": 5.0, "centre_eV": -4.24, "lower_mark_eV": -8.2, "upper_mark_eV": -1.2}}, "shares_within_0.3_eV_of_the_valence_band_top_percent": {"Cu 3d": 55, "O 2p": 41, "the rest": 5}, "shares_within_0.3_eV_of_the_conduction_band_bottom_percent": {"Cu 3d": 65, "O 2p": 27, "S 3p": 1, "the rest": 8}, "shares_of_the_highest_filled_state_percent": {"Cu 3d": 52, "O 2p": 42, "the rest": 6}, "shares_of_the_lowest_empty_state_percent": {"Cu 3d": 66, "O 2p": 24, "S 3p": 1, "the rest": 9}}, "ground_state": {"method": "r²SCAN", "program": "our DFT code", "energy_above_hull_meV_per_atom": 17, "magnetic_order": "antiferromagnetic"}, "notes_on_the_results": {"notes": ["The remaining notes are on the crystal's structure and ground state.", "In its magnetic order, a distortion shifts atoms by up to 0.02 Å, which is averaged out in the structure that is given.", "Without a U, the gap in r²SCAN of a compound with moments on an open d shell can be several times too narrow."]}, "run_times": {"this_property": ["Our DFT code, r²SCAN single point with density of states (32 atoms, 4×4×4 k-mesh, 504-point k-mesh for the density of states, spin-polarised): 2.4 min on 16 vCPUs (AMD EPYC)."]}}